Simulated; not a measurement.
{"formula": "Ge2VO6", "space_group": "C2/c", "property": "electronic permittivity and Born charges", "method": {"name": "HSE06 perturbation theory, with the ions held, on the structure from r²SCAN+U (U = 1 eV on V), in its magnetic order", "program": "dft", "known_error": "In our tests of HSE06 on 15 magnetic insulators, beside four in which it gave no value or didn't finish, the electronic permittivity was typically 6% from the measured one, and no crystal's mean error was much over 10%, except in two compounds of Eu, whose values were 20 and 51% too high."}, "notes": ["The indices and the reflectance, at normal incidence, hold well below the gap and above the vibrations, and the polarisability is by Clausius and Mossotti's relation. A single permittivity is a mean over directions, and the single index and the reflectance follow from the mean electronic permittivity. The principal indices are listed lowest first, and the birefringence is their spread.", "Tensors have x along a and y in the plane of a and b, and a Born tensor is that of the atom at its site's listed position, with a row for each direction of the field. An element's sites are numbered in the structure's order.", "The structure's stability wasn't tested in HSE06.", "The remaining notes are on the crystal's structure and ground state.", "r²SCAN+U can choose the wrong magnetic order, or give one to a crystal that really has none.", "A U can give moments to a compound with one d electron that really has none, as it does the metal SrVO₃, and VO₂, whose ions really pair."], "caution": "Some of these results are doubtful; see the notes after them.", "structure": {"cell": {"a": 9.955, "b": 8.81, "c": 5.516, "beta": 110.53}, "sites": [["Ge", "8f", 0.2036, 0.088, 0.2658], ["V", "4e", 0, 0.3989, 0.25], ["O", "8f", 0.1067, 0.4307, 0.6153], ["O", "8f", 0.1327, 0.0221, 0.9511], ["O", "8f", 0.1455, 0.2762, 0.2422]], "relaxed_in": "r²SCAN+U (U = 1 eV on V)", "starting_structure": "a calculated one from the Alexandria database"}, "values": {"electronic_permittivity": 3.76, "refractive_index": 1.94, "principal_refractive_indices": [1.899, 1.928, 1.987], "birefringence": 0.089, "reflectance_below_the_gap": 0.102, "electronic_polarisability_Å3_per_formula_unit": 13.0, "electronic_permittivity_tensor": [[3.88, 0, 0.14], [0, 3.72, 0], [0.14, 0, 3.67]], "born_charges_e": [{"site": "Ge", "mean": 3.85, "tensor": [[3.79, -1.2, 0.14], [-0.27, 3.92, 0.1], [0.37, -0.3, 3.85]]}, {"site": "V", "mean": 5.06, "tensor": [[5.72, 0, -0.07], [0, 4.51, 0], [-0.37, 0, 4.95]]}, {"site": "O1", "mean": -2.22, "tensor": [[-2.35, 0.53, -0.45], [0.42, -1.54, -0.84], [-0.37, -0.4, -2.77]]}, {"site": "O2", "mean": -1.84, "tensor": [[-1.51, 0.29, 0.39], [0.34, -1.67, -0.88], [0.22, -0.71, -2.34]]}, {"site": "O3", "mean": -2.32, "tensor": [[-2.79, 1.78, -0.04], [1.64, -2.96, 0.06], [-0.03, 0.15, -1.21]]}]}, "ground_state": {"method": "r²SCAN+U", "program": "dft", "energy_above_hull_meV_per_atom": 97, "magnetic_order": "ferromagnetic"}, "notes_on_the_results": {"notes": ["Where the gap without exact exchange is narrow or closed, as it is here, HSE06's electronic permittivity can be far off.", "The remaining notes are on the crystal's structure and ground state.", "The crystal lies 97 meV per atom above another structure of this formula, one from our own calculations in space group P4_2/mnm."]}, "run_times": {"this_property": ["HSE06 single point (18 atoms, 36 k-points, spin-polarised): 3.8 min on 16 vCPUs (AMD EPYC).", "HSE06 DFPT permittivity and Born charges with their ground state (18 atoms, 36 k-points, spin-polarised): 22 min on 32 vCPUs (AMD EPYC).", "Together these used 13 vCPU-hours."]}}